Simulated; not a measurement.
{"formula": "RbSrMgI5", "space_group": "C2/c", "property": "orbital make-up of the electronic states", "method": {"name": "r²SCAN+rVV10, with Löwdin's projections of the states", "program": "our DFT code", "known_error": "In our tests on 61 crystals, our DFT code and VASP agreed within 0.05 eV on a centre and 1 point on a share nine times in ten, but another choice of orbitals often changes a share by 10 to 60% of itself, and typically moves a centre by 0.1 eV, or by 0.3 for an early metal's d and 0.7 for a metal's p."}, "notes": ["Our DFT code projects the states on free atoms' orbitals, made orthogonal by Löwdin's method, and our own script averages over energy, so counts and shares are approximate.", "A shell's centre is the mean energy of the middle 80% of its filled states, over all its element's atoms, and its marks are the means around their 10% and 90% points. Its count includes its share of the bonds, so a formally empty shell has one too.", "Energies are from the valence-band top, and states are counted down to −17 eV. A shell may have gaps between its marks, so its centre is a mean and needn't be a level. Weight in a distant band can pull a mark far out, and the centre too.", "The shares of the highest filled and the lowest empty state are means over any states that are degenerate with them. Those within 0.3 eV can differ, since a flatter band nearby can outweigh that state.", "The empty d shell of Sr is projected on for the shares, and not for the counts.", "The d shell of Sr is wide enough to take in part of the neighbours' states, so its weight in the filled states can be too high.", "These states are calculated without spin–orbit coupling, which would split I 5p and Rb 4p.", "The remaining notes are on the crystal's structure and ground state.", "The gap of a halide in r²SCAN+rVV10 is typically 25 to 35% too narrow, by our tests.", "With spin–orbit coupling a gap in r²SCAN+rVV10 is usually too narrow, so it needn't be nearer the real one than the gap without."], "caution": "Some of these results are doubtful; see the notes after them.", "structure": {"cell": {"a": 10.349, "b": 13.877, "c": 11.232, "beta": 112.93}, "sites": [["Rb", "4e", 0, 0.359, 0.25], ["Sr", "4a", 0, 0, 0], ["Mg", "4e", 0, 0.6835, 0.25], ["I", "4e", 0, 0.1022, 0.25], ["I", "8f", 0.1335, 0.2097, 0.6293], ["I", "8f", 0.1747, 0.4295, 0.9494]], "relaxed_in": "r²SCAN+rVV10", "starting_structure": "a calculated one from the Alexandria database"}, "values": {"filled_shells": {"Rb 4p": {"electrons_per_atom": 6.0, "centre_eV": -9.76, "lower_mark_eV": -9.8, "upper_mark_eV": -9.7}, "I 5p": {"electrons_per_atom": 5.7, "centre_eV": -1.03, "lower_mark_eV": -2.1, "upper_mark_eV": -0.3}}, "shares_within_0.3_eV_of_the_valence_band_top_percent": {"I 5p": 97, "Sr 4d": 2, "the rest": 1}, "shares_within_0.3_eV_of_the_conduction_band_bottom_percent": {"Sr 4d": 11, "I 5p": 7, "the rest": 83}, "shares_of_the_highest_filled_state_percent": {"I 5p": 99, "the rest": 1}, "shares_of_the_lowest_empty_state_percent": {"Sr 4d": 7, "I 5p": 4, "the rest": 89}}, "ground_state": {"method": "r²SCAN+rVV10", "program": "our DFT code", "energy_above_hull_meV_per_atom": 64, "magnetic_order": "none"}, "notes_on_the_results": {"notes": ["The highest energy at which Rb 4p holds most of the states is −9.69 eV, and the next band begins 6.75 eV above that.", "The rest of the states lies in shells that aren't named, such as most elements' outer s, or in no orbital, as between the atoms. At the conduction-band bottom it is so large that the named shells are a poor description. Most metals' empty p shells aren't projected on, so their neighbours' counts and shares take in part of that weight."]}, "run_times": {"this_property": ["Our DFT code, r²SCAN+rVV10 single point with density of states, 2 runs (16 atoms, 48 k-points, 294-point k-mesh for the density of states): 1.8 to 2.4 min each on 16 vCPUs (Intel Xeon).", "Of these, the runs added for the analysis of the shells (methods run: r²SCAN+rVV10) used 28 vCPU-minutes.", "Of these, the runs added for the analysis of the band edges (methods run: r²SCAN+rVV10) used 38 vCPU-minutes.", "A calculation may also rest on runs that weren't added for it."]}}